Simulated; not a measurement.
{"defect": "In in place of Al", "place": "5.3 Å into the amorphous Al₂O₃ from interface 1, amorphous InGaZn₄O₇ under amorphous Al₂O₃", "stack": "amorphous Al₂O₃ on amorphous InGaZn₄O₇", "series": ["In on the Al site of amorphous Al₂O₃ in a stack of amorphous Al₂O₃ on amorphous InGaZn₄O₇, by its depth at interface 1, amorphous InGaZn₄O₇ under amorphous Al₂O₃"], "model": "The clean cell has 273 atoms and is 11.0 × 11.0 Å in the plane. It repeats 14 Å of amorphous InGaZn₄O₇ and 11 Å of amorphous Al₂O₃, with no vacuum. The periodic stack has 14 Å of amorphous InGaZn₄O₇ and 11 Å of amorphous Al₂O₃, with two abrupt interfaces and no hydrogen. Both glasses were melted and quenched together, with walls to keep their cations from mixing, on the learned potential NEP89, and then annealed on the learned potential PET-MAD, while a restraint kept the layers from polarising along the normal. This one was chosen from 10 that r²SCAN relaxed, by their energies, gaps, built-in fields and odd coordinations. r²SCAN aged it by keeping whichever of 490 local disturbances lowered it, and relaxed its atoms and its period at a fixed area. The disorder of so small a cell leaves a built-in field of about 0.6 V/nm in the amorphous Al₂O₃, in r²SCAN. It is one model of many possible local structures.", "method": "Plane-wave PAW DFT in our DFT code, with waves that fade out about a cutoff of 510 eV and end at 561, the one k-point (¼, ¼, ¼) and 0.01 eV of Gaussian smearing. The meta-GGA r²SCAN and the screened hybrid HSE06 each relaxed all the atoms, at a fixed lattice. The learned potential PET-MAD, which knows no charge, relaxed 48 starts near this site and proposed 14 forms. Rough neutral single points, and then the relaxed states' orbitals, suggested which charges could be stable with the Fermi level between about -0.2 and 4.1 eV on HSE06's scale below. No charge past ±4 was tried, nor past ±2 in a cell that differs from the clean one only by an O atom or an added H. r²SCAN relaxed the likeliest forms, and some that were built by rule, with the charge +2, +1, 0 or −1. In each charge that it held, it also relaxed any new form among the lowest two that another learned potential found from those forms and 32 or more distortions. That search had two rounds, whose starts and forms are counted together, repeats included. The second had more and other distortions, and handed up to twice as many forms to r²SCAN. HSE06 relaxed the lowest of them and further starts, with the charge 0 or −1. Each charge's lowest state was then solved again, in every functional, with a free spin and a search for lower electronic states. A charge counts only if it stays at the defect. Its periodic images are removed by this study's own solution of Komsa and Pasquarello's model, with a Gaussian charge and a fitted dipole between layers of calculated permittivity, lined up at the far atoms. As a check, HSE06 relaxed each state again in a cell of twice the area, without that search. A layer's band edges are calculated apart, in the same functional on a k-mesh, and lined up by the potential at its inner atoms. They are the bulk material's, and lack a thin layer's confinement, though a monolayer's are those of the lone sheet. A crystal's have r²SCAN's shift from spin–orbit coupling, which nothing else has, and a glass's lie in the tails of its bands. No energy has vibrations or temperature.", "known_errors": "Against 10 measured levels of dangling bonds at Si and SiC under SiO₂, HSE06 was 0.58 eV off on average (28% of the gap). That failed our check, as it did no better between like cases than predicting no change. On Si its +1/0 levels were on average 0.31 eV too low (28%), and its 0/−1 levels 0.13 eV too high (12%). On SiC those of a C adatom over a second-layer C, which may not be the measured centre, were 2.01 eV too high (62%). Against 46 measured levels of main-group defects in bulk crystals, placed in the middle of such stacks' channels, HSE06 gave a value for 43, and was 0.13 eV off on average (7% of the gap). That missed our marks, but beat predicting no change between like cases. Against 24 measured levels of transition metals placed likewise, HSE06 was 0.18 eV off on average (13% of the gap). That passed our check. Against 9 measured levels in insulators, which are less surely assigned, HSE06 gave a value for 7, and was 0.54 eV off on average (8% of the insulator's calculated gap), mostly too low. That missed our marks, but beat predicting no change between like cases. Against 36 measured valence offsets at insulators, HSE06 was 0.73 eV off on average (36% of their size), mostly too low. That missed our marks, but beat predicting no change between like cases. HSE06's isotropic hyperfine couplings were a median of 22% from 9 measured ones. That missed our marks, but beat predicting no change between like cases. A 4×4 k-mesh moved r²SCAN's formation energies of seven defects by up to 0.03 eV (about 1%) in a stack on Si that is 12 Å wide, and a Si vacancy's by 0.18 eV (about 5%) in one of 11 Å. The search for forms had one round unless the method says two, and it can miss a lower one, above all in a glass. After one round, a harder search put some charge over 0.1 eV lower in r²SCAN in 18 of 70 random defects, by 0.55 eV on average (19% of those formation energies) and up to 1.3. After two, a third round did so in 8 of 50 others, by 0.47 eV on average (23% of those formation energies) and up to 1.0. A state with fewer than two unpaired electrons had our DFT code's light search for lower electronic states, and its standard one lowered none of 180 such states. In 139 defects, VASP's r²SCAN levels on the same structures differed by 0.02 eV on average (0.8% of the first layer's HSE06 gap).", "notes": ["None of the other charges that were tried gave HSE06 a deep level in that range. This cell can't show a shallow level.", "The defect may have further levels in its own layer's wider gap, since a charge whose orbital lies in the bands of amorphous InGaZn₄O₇ can't be kept on it here."], "conventions": "Edges, levels and orbitals count from each functional's own valence edge of amorphous InGaZn₄O₇, where that layer comes nearest to the defect. A formation energy has the Fermi level there, and exchanges atoms with tetragonal In and fcc Al. A solid element has its r²SCAN structure, a dense k-mesh, and no spin unless it's Cr, Mn, Fe, Co or Ni. A hybrid's energy for a metal is a doubtful zero, as the program often warned there of an unstable state, and its search lowered Co and Ni by 0.1 to 0.3 eV an atom. Atoms keep their numbers in the clean stack. The near atoms' places count from the defect's centre, with z across the layers. Each is at its periodic image nearest that, so a bond may cross the cell's edge. An IAO charge is an atom's charge in our DFT code's intrinsic atomic orbitals.", "the_site_in_the_clean_stack_in_HSE06": {"atoms": [{"atom": "Al160", "bonds_angstrom": ["O 1.762", "O 1.770", "O 1.773", "O 1.774"], "bond_angles_degrees": [85.5, 97.6, 108.4, 117.5, 123.4, 126.5], "iao_charge": 1.37}]}, "band_edges_eV": {"HSE06": {"amorphous InGaZn₄O₇": {"valence": 0.0, "conduction": 2.47}, "amorphous Al₂O₃": {"valence": -0.15, "conduction": 5.29}}, "HISS": {"amorphous InGaZn₄O₇": {"valence": 0.0, "conduction": 3.4}, "amorphous Al₂O₃": {"valence": -0.24, "conduction": 6.26}}, "TASK": {"amorphous InGaZn₄O₇": {"valence": 0.0, "conduction": 2.25}, "amorphous Al₂O₃": {"valence": -0.3, "conduction": 5.82}}, "r²SCAN": {"amorphous InGaZn₄O₇": {"valence": 0.0, "conduction": 1.32}, "amorphous Al₂O₃": {"valence": -0.18, "conduction": 4.19}}}, "lowest held charges as the Fermi level rises through the gap of amorphous InGaZn₄O₇": {"HSE06": ["0"], "HISS": ["0"], "TASK": ["0"], "r²SCAN": ["0"]}, "charge_states": [{"charge": "0", "formation_energy_eV": {"HSE06": 4.36, "HISS": 4.48, "r²SCAN": 4.2}, "in_HSE06": {"net_spin_moment_mu_B": 0, "atoms": [{"atom": "In274", "bonds_angstrom": {"O268": 2.013, "O220": 2.024, "O250": 2.038, "O134": 2.073}, "bond_angles_degrees": [75.7, 93.3, 104.9, 117.3, 126.2, 136.0], "iao_charge": 1.32}], "new_bonds_angstrom": {"O134–In274": 2.07, "O220–In274": 2.02, "O250–In274": 2.04, "O268–In274": 2.01}, "largest_move_of_a_host_atom_angstrom": {"within 5 Å": 0.38, "beyond": 0.21}, "included_correction_for_periodic_images_eV": 0.0, "near_atoms_angstrom": {"In274": [0.0, 0.0, 0.0], "O268": [-1.17, -0.14, 1.63], "O220": [0.02, 1.11, -1.69], "O250": [2.01, -0.36, -0.07], "O134": [-1.27, -1.59, -0.41], "O199": [0.56, 2.34, 0.71], "Al182": [-2.24, -1.51, 1.15], "Al179": [-1.68, 1.45, -1.97], "Al162": [1.62, 1.25, -2.38], "O256": [-2.19, 2.3, -0.5], "Al190": [2.85, -0.26, 1.54], "O137": [-2.34, -0.05, -2.35], "Al193": [0.87, 1.99, 2.52], "O272": [1.91, -1.61, 2.23], "Al174": [2.81, -1.33, -1.4], "Al183": [2.41, 2.44, 0.35], "O263": [2.55, 1.47, 1.82]}}, "change of HSE06's formation energy in a cell of twice the area, eV": 0.0, "higher_forms_without_the_electronic_search": {"r²SCAN": [{"eV_higher": 0.44, "net_spin_moment_mu_B": 0, "new_bonds_angstrom": {"O127–Al187": 1.96, "O134–In274": 2.16, "O137–Al182": 1.86, "Al161–O218": 2.01, "Al167–O227": 2.03, "Al172–O268": 1.91, "Al182–O270": 1.96, "Al183–O244": 1.8, "O199–In274": 2.15, "O214–In274": 2.46, "O220–In274": 2.13, "O250–In274": 2.08, "O268–In274": 2.36}, "broken_bonds_angstrom": {"Zn26–O84": 2.52, "O126–Al145": 2.79, "O127–Al182": 4.34, "Al158–O270": 2.35, "Al165–O201": 2.6, "Al182–O218": 3.04, "Al183–O199": 3.0, "Al191–O214": 2.81}}, {"eV_higher": 0.99, "net_spin_moment_mu_B": 0, "new_bonds_angstrom": {"Zn29–O264": 2.18, "Zn43–O235": 2.27, "O134–In274": 1.99, "O137–In274": 2.32, "Al161–O218": 2.05, "Al172–O268": 1.91, "O213–In274": 2.28, "O220–In274": 2.06, "O250–In274": 2.24, "O257–In274": 2.15}, "broken_bonds_angstrom": {"Zn43–O89": 2.71, "O101–Al149": 2.57, "Al149–O257": 2.94, "Al173–O201": 2.41, "Al176–O229": 2.54}}]}}], "to_add_to_HSE06's_formation_energies_eV": {"with Al from amorphous Al₂O₃ that is in equilibrium with the element O": -7.49}, "charges_tried_and_not_held": {"HSE06": {"−1": "an electron lay in the stack's own empty states, wholly or in part"}, "r²SCAN": {"+2": "a hole lay in the stack's own filled states, wholly or in part", "+1": "a hole lay in the stack's own filled states, wholly or in part", "−1": "an electron lay in the stack's own empty states, wholly or in part"}}, "agreement_of_the_functionals": {"formation_energies_of_one_sign": "1 of 1"}, "run_times": ["r²SCAN relaxation in our DFT code, 9 runs (273 atoms): 41 to 1,258 s each on 16 vCPUs (AMD EPYC, Intel Xeon, Intel Xeon 6975P-C).", "search of the defect's forms with the learned potential PET-MAD, 2 runs (273 atoms): 242 to 257 s each on 16 vCPUs (AMD EPYC).", "r²SCAN single point with a search for lower states in our DFT code, 2 runs (273 atoms): 156 to 200 s each on 16 vCPUs (AMD EPYC).", "r²SCAN rough single points on the proposed forms in our DFT code, 2 runs (273 atoms): 108 to 147 s each on 16 vCPUs (Intel Xeon).", "relaxations with a learned potential, and not DFT, 2 runs (273 atoms): 7 to 13 s each on one shared H100.", "HSE06 relaxation in our DFT code, 2 runs (273 atoms): 400 to 738 s each on 16 vCPUs (AMD EPYC, Intel Xeon).", "HSE06 single point with a search for lower states in our DFT code (273 atoms): 607 s on 32 vCPUs (AMD EPYC).", "HSE06 relaxation in our DFT code, 2 runs (273 to 546 atoms): 36 to 42 s each on one H100.", "HSE06 single point with a search for lower states in our DFT code (273 atoms): 49 s on one H100.", "HISS single point with a search for lower states in our DFT code (273 atoms): 53 s on one H100.", "HISS single point with a search for lower states in our DFT code (273 atoms): 625 s on 32 vCPUs (AMD EPYC).", "TASK single point with a search for lower states in our DFT code (273 atoms): 13 s on one H100.", "TASK single point with a search for lower states in our DFT code (273 atoms): 135 s on 16 vCPUs (AMD EPYC).", "HSE06 relaxation in our DFT code (546 atoms): 30 s on one H200."]}